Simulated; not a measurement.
{"formula": "VSe2", "space_group": "Cmce", "property": "Bader charges", "method": {"name": "r²SCAN+rVV10, with Bader's analysis of the density", "program": "our DFT code", "known_error": "In our tests on over 100 crystals, our DFT code's and VASP's mean charges of an element differed by 0.01 e in the median, and by about 0.3 e at most, in perchlorates, where our DFT code's match a calculation with all the electrons."}, "notes": ["A Bader charge is not an oxidation state: in a salt it's usually smaller, and in an alloy it also counts how the atoms share the space.", "Our own script averages the atoms' charges, and gives any maximum of the density on a bond between two like atoms of a non-metal or metalloid to those atoms.", "The remaining notes are on the crystal's structure and ground state.", "Without a U, the gap in r²SCAN+rVV10 of a compound with moments on an open d shell can be several times too narrow.", "r²SCAN+rVV10 can choose the wrong magnetic order, or give one to a crystal that really has none."], "caution": "The crystal's structure or ground state is in some doubt; see the notes after the results.", "structure": {"cell": {"a": 3.341, "b": 5.77, "c": 25.736}, "sites": [["V", "8f", 0, -0.0004, 0.124], ["Se", "8f", 0, 0.1668, 0.5626], ["Se", "8f", 0, 0.1668, 0.6855]], "relaxed_in": "r²SCAN+rVV10", "starting_structure": "a calculated one from the Alexandria database"}, "values": {"mean_charges_e": {"V": 1.36, "Se": -0.68}, "mean_basin_volumes_Å3": {"V": 9.9, "Se": 26.1}}, "ground_state": {"method": "r²SCAN+rVV10", "program": "our DFT code", "energy_above_hull_meV_per_atom": 8, "magnetic_order": "antiferromagnetic", "kind_of_order_is_decided_in_this_method": false}, "notes_on_the_results": {"notes": ["The remaining notes are on the crystal's structure and ground state.", "The magnetic order is undecided, since the lowest states are too close to rank with confidence.", "The gap depends on the order: in r²SCAN+rVV10 and on the same k-points, another state, with a net moment of 0.5 μB per formula unit, has a gap that is 0.09 eV narrower."]}, "run_times": {"this_property": ["Our DFT code, r²SCAN+rVV10 single point with Bader charges (12 atoms, 200 k-points, spin-polarised): 55 s on 16 vCPUs (AMD EPYC)."]}}